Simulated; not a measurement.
{"formula": "KScSeS", "space_group": "R3m", "property": "band gap", "method": {"name": "HSE06, without phonons or spin–orbit coupling, but for the values that name the coupling", "program": "dft", "known_error": "In our tests on 150 semiconductors to which it gave 1 to 4 eV, HSE06 missed the measured gap by 0.3 eV on average, and was up to about 1 eV too narrow in ionic ones."}, "notes": ["The change that spin–orbit coupling makes to the gap is from HSE06 made self-consistent with it.", "In our tests on 16 gaps under 4 eV, HSE06 with the coupling was 0.2 eV narrower than measured on average, and it can be 1 eV narrower in an ionic crystal.", "Coordinates of k are in the reciprocal axes of the conventional cell."], "values": {"band_gap_eV": 2.45, "gap_type": "indirect", "valence_top_at": "Γ", "conduction_bottom_at": "zone-boundary point k = (0, 0.5, 1)", "least_direct_gap_eV": 3.28, "least_direct_gap_at": "Γ", "band_gap_with_spin_orbit_eV": 2.33, "least_direct_gap_with_spin_orbit_eV": 3.16}, "structure": {"cell": {"a": 3.908, "c": 22.232}, "sites": [["K", "3a", 0, 0, 0], ["Sc", "3a", 0, 0, 0.4939], ["Se", "3a", 0, 0, 0.2291], ["S", "3a", 0, 0, 0.7661]], "relaxed_in": "r²SCAN", "starting_structure": "a calculated one from the Open Quantum Materials Database"}, "ground_state": {"method": "r²SCAN", "program": "dft", "energy_above_hull_meV_per_atom": 6, "band_gap_eV": 1.84, "magnetic_order": "none"}, "run_times": {"this_property": ["HSE06 single point with band energies (4 atoms, 100 k-points, bands at 2 k-points): 7 s on 16 vCPUs (AMD EPYC).", "r²SCAN+SOC single point with band energies (4 atoms, 64 k-points, with a search for the band edges over many further k-points): 6 s on 16 vCPUs (AMD EPYC).", "HSE06+SOC single point (4 atoms, 100 k-points): 20 s on 16 vCPUs (AMD EPYC).", "Together these used 8.8 vCPU-minutes."]}}